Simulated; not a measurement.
{"film": "amorphous In–Ga oxide (In:Ga = 1:2)", "defect": "an oxygen vacancy", "series": "Oxygen vacancies in amorphous In–Ga oxide (In:Ga = 1:2), from site to site", "method": "Plane-wave PAW DFT in our DFT code, at the one k-point (¼, ¼, ¼) and at the film's own fixed lattice. r²SCAN found the structures, with the middle of a smooth cutoff at 330 eV in the searches and then at 540 eV. HSE06, DD-PBE0 and HISS are single points at those structures, at 510 eV. DD-PBE0 has 1/ε∞ = 0.284 of exact exchange, by the film's calculated ε∞, and HISS is a double range-separated hybrid. An even number of electrons was relaxed without spin, and then tested for a lower magnetic state in r²SCAN, but in the hybrids only at saddles with a narrow gap. \"HSE06, relaxed\" is no single point, but has each structure converged again in HSE06. At each charge DFT relaxed starting structures about the site, and for a full shell that stayed there a learned potential proposed more. The lowest form at the site was taken, which needn't be the lowest in the cell. Where hops were searched, it then settled, step by step, into any lower minimum that it reaches with its electrons kept, either over less than 0.2 eV or, if that minimum is no hop away, by a way no higher than its lowest hop. Values are for the settled form unless they say otherwise. A vacancy lies at that O site of the perfect film which is left over when all O are matched to those by the least movement, so it can move while trapped electrons stay on some of the same metals. An ionised one often settles at another site, and its main level then includes that move. Annealing, which wasn't done, would let an ionised one find lower sites and the glass close up further about it, and so raise its levels. A formation energy has the Fermi level at the conduction edge, counts O from ½O₂ and H from ½H₂ at rest, and has Kumagai and Oba's correction for a charge's images. A level (q/q′) is the Fermi level at which those charges tie. Levels are counted from the same method's conduction edge in the perfect cell, with its atoms at rest, so a negative one is in the gap and a positive one in the band. That edge is at Γ, from a 2×2×2 mesh. Electrons that spread over more than a quarter of the atoms are the band's, and give no value. Atoms' shares and charges, lengths and harmonic wavenumbers are r²SCAN's. A free energy adds the ideal gas and three modes for each atom that comes or goes, and no other change in the film's vibrations or edges. To see whether the glass itself had relaxed, each full shell's form was undone, with any missing O put back in the best of up to 25 holes. A form one hop away wasn't, and may include such a gain. It's the end of one of the lowest few hops, and others may end lower. In, Ga and Zn count as bonded to O within 2.65, 2.35 and 2.5 Å, and to H within 2.45, 2.2 and 2.25. A bond to O is broken or made if it passes that by 0.15 Å on both sides. Coordinates are in Å from the O, the vacant site, the H or the middle of two H.", "film's_making": "The film is modelled by 8 cubic, periodic and stoichiometric cells of 180 atoms, with no surface and no hydrogen of their own. A learned potential cooled each from a melt, at 10 K/ps from 1,900 to 700 K, at no pressure. r²SCAN relaxed the cells to zero pressure, though a cube keeps a shear stress of about 1 GPa, and aged them: it put a vacancy (neutral, and +2) or a proton at each O, or a hydride beside each metal atom, relaxed, undid that and relaxed again, and kept any form that was over 0.04 eV lower with no O–O or metal–metal bond. A wider search can still find lower ones. A sputtered or ALD film isn't made so, and its structure may differ.", "known_errors": "At 34 sites r²SCAN's search was repeated with twice the effort and another seed. Of their 60 forms, 49 kept their energy within 0.05 eV. Seven came out lower, by up to 0.4 eV (about 30% of r²SCAN's gap), and four higher, by up to 0.75. Forms in five compositions were relaxed again in cells eight times as large, in r²SCAN at the lower cutoff and with no new search. Some bare vacancies then gave their electrons to the band, and fell by 0.4 to 1.5 eV (30% of r²SCAN's gap or more), so the small cell can hold forms that a film wouldn't. They were all three neutral ones whose filled level lay within 0.3 eV of the conduction edge, three of 13 from there to 0.7, and seven of nine at +1 within 0.6, but none of 13 deeper forms. With electrons kept at the defect, 39 levels moved by 0.05 eV (root mean square; 4% of that gap), and 81 formation energies by 0.06, but 20 others, in which more than five atoms move over 0.5 Å, by 0.18 (15%). At the same structures, 16 r²SCAN levels differed in VASP by 0.04 eV, and 40 formation energies by 0.07 (root mean squares; 3 and 5% of the gap). From each method's conduction edge, 29 levels lay on average 0.57 eV higher in r²SCAN than in the RPA with G₀W₀'s edge, and 0.40 higher in HSE06 (19 and 14% of G₀W₀'s gap). DD-PBE0's and HISS's differed from the RPA's by 2 and 5% of it (root mean squares), though their gaps are 17% wider. Where the ionised vacancy barely stays at its site, how far it settles depends on the search. ", "lab_check": "We found no measured thermodynamic level or formation energy of this defect in an amorphous film, so those and their trends with composition are unchecked. In crystalline ZnO, each method makes the vacancy deep, with no stable +1 charge, as is observed. Its filled level's depth there was 32% (1.0 eV) less than its absorption peak's energy in HSE06, which misses our bar of 0.8 eV, and 9 to 11% less in DD-PBE0 and HISS. With no bar set, 53 neutral vacancies' filled levels in amorphous InGaZnO₄ were compared with the mean optical depths of states in two sorts of transistor, which were put down to vacancies only by comparison with DFT. On average HSE06's were 17 and 31% too shallow, DD-PBE0's 36 and 13% too deep, and HISS's within 15%. HSE06's gap of amorphous InGaZnO₄ is 21% under measured ones, and DD-PBE0's and HISS's are 8 to 9% over.", "cell": {"atoms": "In24 Ga48 O108", "side_Å": 13.02, "film's_density_g/cm³": 5.82}, "site": "cell 1, site 140 (In2Ga2), an O that was chosen at random, apart from its cell's others", "that_O_in_the_perfect_film": {"its_metals_(and_how_many_O_each_has)": "Ga at 1.89 Å (5 O), Ga at 2.10 Å (5 O), In at 2.21 Å (5 O), In at 2.24 Å (5 O)", "Bader_charge_e": -1.29, "electron's_potential_energy_over_the_mean_at_O_eV": -0.11, "atoms_within_3.5_Å_xyz": "O 0.00 0.00 0.00; Ga -0.18 -0.73 -1.73; Ga -1.91 0.22 0.86; In 1.91 1.10 0.14; In 0.47 -1.38 1.70; O 0.72 -2.31 -1.00; O -1.11 -0.32 2.43; O -1.12 1.30 -2.08; O -1.66 2.10 0.85; O -2.31 -1.59 0.24; O 1.96 0.14 2.15; O 2.95 -0.61 -0.62; O 1.07 -0.09 -2.92; O 1.81 2.23 -1.58; O -1.60 -1.60 -2.62; Ga 0.48 1.89 -2.86"}, "cell's_gap_eV": {"r²SCAN": 1.71, "HSE06": 2.76, "DD-PBE0": 3.79, "HISS": 3.72, "HSE06, relaxed": 2.85}, "calculated_static_permittivity_in_the_correction": 12.8, "charges": [{"charge": "+2", "starting_structures": "28, of which 1 went to another place or bonding", "has_settled_at_another_O_site": {"its_metals_(and_how_many_O_each_has)": "Ga at 1.90 Å (5 O), Ga at 1.96 Å (6 O), In at 2.06 Å (5 O)", "Bader_charge_e": -1.29, "electron's_potential_energy_over_the_mean_at_O_eV": 0.43}, "from_the_chosen_site_Å": 2.81, "film's_change": {"furthest_move": "O by 2.70 Å", "move_over_0.5_Å": "10 O, 1 In and 2 Ga", "bonds_broken": "2 In–O and 9 Ga–O", "bonds_made": "5 In–O and 6 Ga–O"}, "atoms_within_3.5_Å_xyz": "O 0.25 -0.03 1.87; Ga -1.40 0.51 1.37; O -1.80 1.04 -0.40; Ga -0.42 -2.20 -0.21; O -1.89 -1.37 0.75; O 1.42 -2.03 -0.96; In -0.11 2.07 -2.09; O 1.43 2.47 -0.86; O 0.50 -2.64 1.36; O -1.61 -1.67 -1.96; O -0.39 2.47 2.08; Ga 0.89 1.29 2.96; In -3.17 -0.62 -0.88; Ga 0.70 -1.68 2.94", "of_which_the_images'_correction_in_r²SCAN_eV": 0.49}, {"charge": "+1", "starting_structures": "6, of which 6 gave electrons to the conduction band", "no_form": "r²SCAN found none here, and the hybrids weren't tried."}, {"charge": "0", "starting_structures": "34, of which 9 gave electrons to the conduction band", "trapped_electrons": {"of_the_highest_filled_level": "In with 4 O has 30% (and gains 0.85 e), Ga with 4 O has 9% (and gains 0.20 e)", "closest_of_those_metals": "In–Ga at 2.95 Å, against 3.35 in the perfect film"}, "film's_change": {"furthest_move": "O by 0.95 Å", "move_over_0.5_Å": "3 O, 1 In and 1 Ga", "bonds_broken": "1 In–O and 2 Ga–O", "bonds_made": "1 In–O and 2 Ga–O"}, "atoms_within_3.5_Å_xyz": "Ga -0.34 -0.75 -1.55; In 1.47 0.99 0.00; O -1.80 -0.96 -0.26; Ga -1.93 0.41 0.94; O 0.63 -2.26 -0.74; O -0.94 -0.18 2.33; In 0.61 -1.49 2.25; O -1.09 1.40 -2.15; O -1.63 2.23 0.87; O 2.05 0.07 2.23; O 1.24 -0.70 -2.67; O 2.98 -0.67 -0.43; O 1.88 1.95 -1.95", "trapped_electrons'_Kohn–Sham_level_eV": {"r²SCAN": -0.41, "HSE06": -0.88, "DD-PBE0": -1.75, "HISS": -1.3, "HSE06, relaxed": -1.01}}], "notes": ["At charge +2, it settled further once its search was pooled with another in this cell.", "At charge 0, the film doesn't go back once the defect is undone, but in r²SCAN stays 0.11 eV over where it began."], "note_on_the_runs": "A run of rough relaxations has up to four, with the time of all and the steps of the longest.", "run_times": ["rough r²SCAN relaxations of a search, in our DFT code, 6 runs (179 atoms): 227 to 531 s each on 8 vCPUs (AMD EPYC, Intel Xeon).", "relaxations with a learned potential, and not DFT, 2 runs (179 atoms): 7 s each on one shared H100.", "rough r²SCAN relaxations of a search, in our DFT code, 44 runs (179 to 180 atoms): 117 to 2,462 s each on 4 vCPUs (AMD EPYC, AMD EPYC 9755, Intel Xeon).", "r²SCAN relaxation and single point, in our DFT code, 5 runs (179 to 180 atoms): 191 to 342 s each on 8 vCPUs (AMD EPYC, AMD EPYC 9755, Intel Xeon).", "single points in HSE06, DD-PBE0, HISS, with the search for lower states, in our DFT code, 3 runs (179 atoms): 42 to 43 s each on one H100.", "HSE06 relaxation and single point, in our DFT code, 3 runs (179 atoms): 22 to 25 s each on one H100.", "the molecule O₂ in each method, in our DFT code (2 atoms): 44 s on one H200.", "r²SCAN force constants by finite differences, in our DFT code (180 atoms): 216 s on 8 vCPUs (AMD EPYC).", "rough r²SCAN relaxations of a search, in our DFT code (180 atoms): 9 s on one H200.", "r²SCAN relaxation and single point, in our DFT code (180 atoms): 16 s on one H200.", "single points in HSE06, DD-PBE0, HISS, with the search for lower states, in our DFT code (180 atoms): 53 s on one H200.", "HSE06 relaxation and single point, in our DFT code (180 atoms): 28 s on one H200.", "single points in r²SCAN, HSE06, DD-PBE0, HISS, with the search for lower states, in our DFT code (180 atoms): 131 s on one H200.", "single points in HSE06, with the search for lower states, in our DFT code (180 atoms): 37 s on one H200."]}